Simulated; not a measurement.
{"series": "F in place of O in the middle of the oxide, for monoclinic HfO₂ between electrodes, by the electrode", "what_changes": "the electrode", "about": "These values are gathered from the members' own records, and the series may have further members that aren't given here. A pair of members is compared in the methods that have both. The methods disagree on it if two put it in opposite orders, each by more than any stated margin, and it's otherwise too close to tell if one is within that margin. Signs are counted likewise. A percentage is null where the mean size is within the margin. Agreement between methods doesn't show that they're right.", "quantities": [{"quantity": "the formation energy at the electrode's Fermi level, with atoms from their elements, in eV", "methods_and_checks": ["Plane-wave PAW DFT, with waves that fade out about a cutoff of 510 eV and end at 561, a shifted 2×2×1 k-mesh and 0.2 eV of Gaussian smearing, extrapolated to none. The meta-GGA r²SCAN relaxed all the atoms, and so did the screened hybrid HSE06 for a defect that was put over 3.5 Å into the oxide. The other values, with the meta-GGA LAK's and the GGA PBEsol's, are single points on r²SCAN's structures. Each functional's last run had a search for lower electronic states, and a free spin unless a note says otherwise. A hybrid gives the oxide the widest gap of these, and is the least suited to the metal. Against 10 measured barriers for electrons, in stacks with stoichiometric interfaces, HSE06 was 1.34 eV off on average (42% of their size), mostly too low. That failed our check, as it did no better between like cases than predicting no change. Against 8 measured barriers for electrons, in stacks with oxidised interfaces, HSE06 was 0.80 eV off on average (25% of their size), mostly too low. That failed our check, as it did no better between like cases than predicting no change. A defect's shift of the barrier had the measured sign in 9 of 9 cases in HSE06, as a median over sites, though 7 of those medians were under 0.1 eV. No formation energy or size of a shift was checked. The members also differ in their sites' own bonding. Each stack has its own density, of 6 to 11 × 10¹³ defects per cm², and no energy is corrected to a lone defect."], "members": [{"member": "Pt(111), on the oxide's (010) face, 9.7 Å from the electrode's outer plane at interface 1, in the monoclinic HfO₂, where O158 had three Hf", "note": "Its charge state is +1 in HSE06, LAK and r²SCAN. With a free spin HSE06 makes a false magnet of this electrode (0.34 μB on its average atom), so its values here have no spin. With a free spin LAK makes a false magnet of this electrode (0.29 μB on its average atom), so its values here have no spin.", "HSE06": -0.51, "LAK": -0.56, "r²SCAN": -0.44}, {"member": "TaC(001), on the oxide's (001) face, 8.9 Å from the electrode's outer plane at interface 1, in the monoclinic HfO₂, where O214 had three Hf", "note": "Its charge state is +1 in HSE06, LAK and r²SCAN. The electrode has drawn O outwards, so that the oxide's outer layers are rebuilt and have O vacancies of their own. ", "HSE06": 1.04, "LAK": 1.18, "r²SCAN": 1.07}, {"member": "TiN(001) with 3.7 more O per nm², on the oxide's (010) face, 10.0 Å from the electrode's outer plane at interface 1, in the monoclinic HfO₂, where O198 had three Hf", "note": "Its charge state is +1 in HSE06, LAK and r²SCAN. In HSE06 and r²SCAN the bonding also changed over 5 Å from the defect (N21–Hf278, N116–Hf130, Hf130–O149 and O258–Hf278), which is particular to this model, and the bands' shifts include that dipole. ", "HSE06": 0.08, "LAK": -0.16, "r²SCAN": -0.15}, {"member": "TiN(001) with 7.5 more O per nm², on the oxide's (010) face, 10.0 Å from the electrode's outer plane at interface 1, in the monoclinic HfO₂, where O197 had three Hf", "note": "Its charge state is +1 in HSE06, LAK and r²SCAN.", "HSE06": -0.1, "LAK": -0.21, "r²SCAN": -0.21}, {"member": "TiN(001), on the oxide's (010) face, 9.9 Å from the electrode's outer plane at interface 1, in the monoclinic HfO₂, where O198 had three Hf", "note": "Its charge state is +1 in HSE06, LAK and r²SCAN. The clean oxide has filled states of its own in its gap, 0.6 eV under the Fermi level in r²SCAN. The electrode has drawn O outwards, so that the oxide's outer layers are rebuilt and have O vacancies of their own. ", "HSE06": 1.09, "LAK": 1.03, "r²SCAN": 1.03}, {"member": "TiN(111), on the oxide's (001) face, 8.4 Å from the electrode's outer plane at interface 1, in the monoclinic HfO₂, where O240 had three Hf", "LAK": 0.8, "r²SCAN": 0.87}, {"member": "Ti₃AlC(001), on the oxide's (001) face, 8.6 Å from the electrode's outer plane at interface 1, in the monoclinic HfO₂, where O180 had three Hf", "note": "Its charge state is +1 in HSE06, LAK and r²SCAN. With a free spin HSE06 makes a false magnet of this electrode (0.12 μB on its average atom), so its values here have no spin. In LAK and r²SCAN the spins of far atoms differ from the clean stack's, which adds noise to that energy.", "HSE06": 1.13, "LAK": 0.89, "r²SCAN": 1.04}, {"member": "W(110) with 5.6 more O per nm², on the oxide's (010) face, 9.9 Å from the electrode's outer plane at interface 1, in the monoclinic HfO₂, where O155 had three Hf", "note": "Its charge state is +1 in HSE06, LAK and r²SCAN.", "HSE06": 0.41, "LAK": 0.38, "r²SCAN": 0.44}, {"member": "W(110), on the oxide's (010) face, 9.7 Å from the electrode's outer plane at interface 1, in the monoclinic HfO₂, where O155 had three Hf", "note": "Its charge state is +1 in HSE06, LAK and r²SCAN.", "HSE06": 0.29, "LAK": 0.32, "r²SCAN": 0.4}], "agreement": {"margin": 0.05, "all methods": {"on_each_member's_sign": {"agree": 8, "disagree": 1}, "on_each_pair's_order": {"agree": 31, "disagree": 1, "too_close_to_tell": 4}}, "r²SCAN against LAK": {"on_each_member's_sign": {"agree": 9, "disagree": 0}, "on_each_pair's_order": {"agree": 31, "disagree": 0, "too_close_to_tell": 5}, "mean_difference": 0.0422, "mean_absolute_difference_as_percent_of_the_mean_size": 10.8, "mean_absolute_difference_in_changes_between_members_as_percent_of_their_mean_size": 12.2}, "HSE06 against LAK": {"on_each_member's_sign": {"agree": 7, "disagree": 1}, "on_each_pair's_order": {"agree": 24, "disagree": 1, "too_close_to_tell": 3}, "mean_difference": 0.07, "mean_absolute_difference_as_percent_of_the_mean_size": 19.0, "mean_absolute_difference_in_changes_between_members_as_percent_of_their_mean_size": 19.7}}}]}